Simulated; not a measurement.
{"formula": "BaAg2SbAs", "space_group": "P4/nmm", "property": "electric field gradients and quadrupole couplings", "method": {"name": "r²SCAN+rVV10", "program": "dft", "known_error": "In our tests on 74 crystals, 83 quadrupole couplings of various elements lay typically 10% from the measured ones, and within 25% four times in five, though small ones can be far off."}, "notes": ["The gradients are for atoms at rest. Vzz is the tensor's principal value of largest size. A coupling is the size of eQVzz/h, for the isotope's tabulated quadrupole moment Q (Stone, IAEA, INDC(NDS)-0833, 2021). A site's number counts its element's sites in the structure's order.", "Spin–orbit coupling is left out, which can move the gradients at and beside Sb. In our tests it moved some heavy elements' by next to nothing, and Bi's in Bi₂Se₃ by over half."], "caution": "Some of these results are doubtful; see the notes after them.", "structure": {"origin_choice": 2, "cell": {"a": 4.767, "c": 10.98}, "sites": [["Ba", "2c", 0.25, 0.25, 0.264], ["Ag", "2a", 0.75, 0.25, 0], ["Ag", "2c", 0.25, 0.25, 0.609], ["Sb", "2c", 0.25, 0.25, 0.8609], ["As", "2b", 0.75, 0.25, 0.5]], "relaxed_in": "r²SCAN+rVV10", "starting_structure": "a calculated one from the Open Quantum Materials Database"}, "values": {"sites": {"Ba": {"Vzz_1e21_V_per_m2": 0.77, "asymmetry": 0.0, "isotope": "137Ba", "quadrupole_coupling_size_MHz": 4.4, "highest_NQR_line_MHz": 2.2}, "Ag1": {"Vzz_1e21_V_per_m2": -0.47, "asymmetry": 0.0}, "Ag2": {"Vzz_1e21_V_per_m2": -1.53, "asymmetry": 0.0}, "Sb": {"Vzz_1e21_V_per_m2": 3.81, "asymmetry": 0.0, "isotope": "121Sb", "quadrupole_coupling_size_MHz": 50.0, "highest_NQR_line_MHz": 15.0}, "As": {"Vzz_1e21_V_per_m2": -19.2, "asymmetry": 0.0, "Vzz_axis": "along c", "isotope": "75As", "quadrupole_coupling_size_MHz": 144, "highest_NQR_line_MHz": 72.2}}}, "ground_state": {"method": "r²SCAN+rVV10", "program": "dft", "energy_above_hull_meV_per_atom": 21, "magnetic_order": "none"}, "notes_on_the_results": {"notes": ["By Löwdin's projections, As's p orbital along the axis of Vzz holds 1.42 electrons, and the two across it 1.15 each on average. These counts move charge from anions to cations, so they compare only between sites with like neighbours, and to about 0.03 electron. In our tests such counts followed large changes of a gradient, but not always those of about 10%.", "At Ba, Ag1, Ag2 and Sb, a coarser mesh of k-points may change the gradient by up to a quarter, or by 0.04 × 10²¹ V/m² where it is small."]}, "run_times": {"this_property": ["r²SCAN+rVV10 single point with electric field gradients, 2 runs (10 atoms): 15 s (768 k-points) and 31 s (1,620 k-points) on 16 vCPUs (AMD EPYC).", "r²SCAN+rVV10 single point (10 atoms, 384 k-points): 37 s on 4 vCPUs (AMD EPYC).", "Together these used 15 vCPU-minutes."]}}